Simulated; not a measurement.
{"formula": "Sc5Sb4S", "space_group": "I4/mmm", "property": "Raman spectrum", "method": {"name": "harmonic modes at Γ, from force constants by perturbation theory in r²SCAN", "program": "The DFT code, with our own scripts for the modes and their symmetries", "known_error": "In our tests on 8 metals, half of 23 measured Raman lines were met within 2.1%, but three were 13 to 15% off."}, "notes": ["The lines' areas aren't calculated.", "The k-points can move a metal's low modes far: in our tests a denser mesh raised one by half in one metal, and made a large imaginary one real in another.", "The values leave out spin–orbit coupling."], "caution": "Some of these results are doubtful; see the notes after them.", "values": {"lines_allowed_by_symmetry": 8, "strongest_line_cm-1": null, "strongest_line_percent_of_area": null, "strongest_line_efficiency_1e-9_per_cm_per_sr": null, "total_efficiency_1e-9_per_cm_per_sr": null, "lines": [{"frequency_cm-1": 51, "symmetry": "Eg", "kinetic_energy_and_motion": "Sb 75%, Sc 25%"}, {"frequency_cm-1": 69, "symmetry": "Eg", "kinetic_energy_and_motion": "Sb 74%, Sc 26%"}, {"frequency_cm-1": 102, "symmetry": "A1g", "kinetic_energy_and_motion": "Sb 77%, Sc 23%"}, {"frequency_cm-1": 124, "symmetry": "A1g", "kinetic_energy_and_motion": "Sb 78%, Sc 22%"}, {"frequency_cm-1": 179, "symmetry": "A1g", "kinetic_energy_and_motion": "Sc 82%, Sb 18%"}, {"frequency_cm-1": 201, "symmetry": "A1g", "kinetic_energy_and_motion": "Sc 73%, Sb 27%"}, {"frequency_cm-1": 226, "symmetry": "Eg", "kinetic_energy_and_motion": "Sc 74%, Sb 26%"}, {"frequency_cm-1": 232, "symmetry": "Eg", "kinetic_energy_and_motion": "Sc 75%, Sb 25%"}], "optical_modes_by_where_symmetry_allows_them": {"Raman": "4A1g + 4Eg", "infrared": "5A2u + 5Eu"}}, "structure": {"cell": {"a": 4.088, "c": 28.708}, "sites": [["Sc", "2a", 0, 0, 0], ["Sc", "4e", 0, 0, 0.2011], ["Sc", "4e", 0, 0, 0.4087], ["Sb", "4e", 0, 0, 0.0985], ["Sb", "4e", 0, 0, 0.3035], ["S", "2b", 0, 0, 0.5]], "relaxed_in": "r²SCAN", "starting_structure": "a calculated one from the Alexandria database"}, "ground_state": {"method": "r²SCAN", "program": "dft", "energy_above_hull_meV_per_atom": 55, "magnetic_order": "none"}, "notes_on_the_results": {"notes": ["In r²SCAN the crystal has no gap, so any laser would be in resonance.", "A separate calculation of its harmonic spectrum, by frozen waves, found no imaginary mode at its own wavevectors."]}, "run_times": {"this_property": ["r²SCAN DFPT Γ-point phonons with their ground state (10 atoms, 400 k-points): 29 min on 16 vCPUs (Intel Xeon)."]}}